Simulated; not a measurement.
{"formula": "Sr2Pt4Ge3As", "space_group": "P-4m2", "property": "relaxed structure and formation energy", "method": {"name": "r²SCAN", "program": "our DFT code", "known_error": "On alloys and other crystals with few anions or none in our tests, it missed measured formation enthalpies by 0.05 eV per atom and volumes by 1.5% on average. Its competing phases and elements may have used any of our builds. Put on one zero, their energies agreed within 0.13 meV per atom in nine of ten, but about one magnetic run in fifty ended in another state."}, "notes": ["A learned potential took the relaxation's first steps, and DFT finished it. No distortion of lower symmetry was looked for, except any that an order of spins or orbitals brings, so the crystal may be unstable against one.", "The values with spin–orbit coupling rest on a further run, with no atom moved. All the others leave it out. In our tests on six compounds, our DFT code and VASP differed by 0.01 eV per atom on average in the coupling's effect on the formation energy.", "The hull is built from a list of measured and predicted phases of these elements, in the same method. Most of those were relaxed by a learned potential and then loosely by DFT, which in a few left the potential's cell as it was.", "In our tests the cohesive energies of 22 transition metals missed by 0.4 eV per atom on average, and a compound carries its elements' errors in proportion.", "The states at the Fermi level are averaged over about 0.1 eV.", "A label such as Pt1 counts that element's sites, in the structure's order.", "Our list of phases has no other structure of this formula, so none was compared."], "structure": {"cell": {"a": 4.473, "c": 9.907}, "sites": [["Sr", "2g", 0, 0.5, 0.2546], ["Pt", "1a", 0, 0, 0], ["Pt", "1b", 0.5, 0.5, 0], ["Pt", "2g", 0, 0.5, 0.6225], ["Ge", "1c", 0.5, 0.5, 0.5], ["Ge", "2g", 0, 0.5, 0.8773], ["As", "1d", 0, 0, 0.5]], "relaxed_in": "r²SCAN", "before_relaxation": {"source": "a calculated one from the Alexandria database", "space_group": "P-4m2", "cell": {"a": 4.492, "c": 10.068}, "sites": [["Sr", "2g", 0, 0.5, 0.2529], ["Pt", "1a", 0, 0, 0], ["Pt", "1b", 0.5, 0.5, 0], ["Pt", "2g", 0, 0.5, 0.6251], ["Ge", "1c", 0.5, 0.5, 0.5], ["Ge", "2g", 0, 0.5, 0.8765], ["As", "1d", 0, 0, 0.5]]}}, "values": {"formation_energy_eV_per_atom": -0.849, "energy_above_hull_meV_per_atom": 26, "cohesive_energy_eV_per_atom": 4.93, "band_gap_eV": 0.0, "states_at_fermi_level_per_eV_per_atom": 0.42, "unenhanced_sommerfeld_coefficient_mJ_per_K2_per_mol_of_atoms": 1.0, "density_g_per_cm3": 10.46, "volume_Å3_per_atom": 19.82, "magnetic_order": "none", "formation_energy_with_spin_orbit_eV_per_atom": -0.828, "band_gap_with_spin_orbit_eV": 0.0, "states_at_fermi_level_with_spin_orbit_per_eV_per_atom": 0.44, "dimensions_of_bonding": 3, "is_polar": false, "nearest_neighbours_Å": {"Pt–Ge": 2.52, "Pt–As": 2.54, "Sr–Ge": 3.3}, "neighbours": {"Sr": "6 Ge (2 at 3.30 and 4 at 3.42 Å), 2 As at 3.30 Å and 8 Pt (4 at 3.37 and 4 at 3.39 Å) [1 more Ge at 3.74 Å]", "Pt1 and Pt2": "4 Ge at 2.55 Å, 4 Pt at 3.16 Å and 4 Sr at 3.37 Å", "Pt3": "3 Ge (1 at 2.52 and 2 at 2.54 Å), 2 As at 2.54 Å and 4 Sr at 3.39 Å", "Ge1": "4 Pt at 2.54 Å and 4 Sr at 3.30 Å", "Ge2": "5 Pt (1 at 2.52 and 4 at 2.55 Å) and 4 Sr at 3.42 Å [1 more Sr at 3.74 Å]", "As": "4 Pt at 2.54 Å and 4 Sr at 3.30 Å"}, "shortest_distances_of_other_pairs_Å": {"Ge–Ge": 3.99}, "lowest_mixture_of_other_formulas": [{"formula": "SrPt2Ge2", "space_group": "P2_1/c", "share_of_atoms": 0.722, "formation_energy_eV_per_atom": -0.858, "structure_is_by_analogy": true}, {"formula": "SrPt4As6", "space_group": "C2/c", "share_of_atoms": 0.122, "formation_energy_eV_per_atom": -0.769, "structure_is_from": "the Materials Project"}, {"formula": "SrPtAs", "space_group": "I4_1md", "share_of_atoms": 0.1, "formation_energy_eV_per_atom": -1.164, "structure_is_from": "Alexandria"}, {"formula": "SrPt3Ge", "space_group": "Cmcm", "share_of_atoms": 0.056, "formation_energy_eV_per_atom": -0.825, "structure_is_by_analogy": true}], "energy_above_that_mixture_meV_per_atom": 26}, "notes_on_the_results": {"notes": ["The formation energy is relative to fcc Sr (ferromagnetic in r²SCAN, unlike the real metal; the moments lower that metal by about 8 meV per Sr atom), fcc Pt, diamond Ge and black As (not its usual form).", "No lower state came from starting with parallel spins."]}, "run_times": {"relaxation_and_ground_state": ["The learned potential PET-MAD, first guess at the structure, which DFT may not use (10 atoms): 10 s on 4 vCPUs (Intel Xeon).", "Our DFT code, r²SCAN single point, 5 runs (10 atoms): from 14 s (192 k-points, light settings) to 30 s (432 k-points) on 4 vCPUs (AMD EPYC), summing to 1.8 min.", "Our DFT code, r²SCAN relaxation, 2 runs (10 atoms): 11 s (196 k-points, 4 steps) and 19 s (432 k-points, 5 steps) on 16 vCPUs (AMD EPYC).", "Our DFT code, r²SCAN single point with band energies (10 atoms, 256 k-points, bands at 115 k-points): 16 s on 16 vCPUs (AMD EPYC).", "Our DFT code, r²SCAN single point with density of states (10 atoms, 147 k-points, 1,176-point k-mesh for the density of states): 19 s on 16 vCPUs (AMD EPYC).", "Our DFT code, r²SCAN+SOC single point with density of states (10 atoms, 147 k-points, 1,176-point k-mesh for the density of states): 48 s on 16 vCPUs (AMD EPYC).", "Together these used 38 vCPU-minutes."]}}